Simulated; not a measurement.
{"formula": "CaSiN2", "space_group": "Pbca", "property": "an insulator's gap by GW with its levels iterated, and r²SCAN's screening held", "method": {"name": "evGW₀, starting from the crystal as relaxed in r²SCAN", "program": "VASP 6.6.1; our DFT code", "as_run": ["evGW₀, by VASP on top of our DFT code's G₀W₀, on the structure that r²SCAN relaxed in our DFT code, without spin–orbit coupling or phonons. The levels in G are iterated, while the orbitals and the screening stay r²SCAN's."], "by_quantity": ["band gap, least direct gap: evGW₀"], "in_general": "The quasiparticle levels are put back into the Green's function until they reproduce themselves, while the orbitals and the screening stay r²SCAN's. That suits s and p semiconductors, and fails where r²SCAN's bands are poor. Spin–orbit coupling and phonons are left out. On nine simple solids it missed measured gaps, with phonons' effect removed, by 0.1 eV on average and 0.4 at worst. Our DFT code calculates the first step and VASP the further cycles. Our own scripts extrapolate the first step in plane waves and k-points, add the cycles' change, and interpolate onto denser bands.", "caveats": ["Those differ slightly, which adds to the error of any difference between the runs, and can by itself fail a check."]}, "notes": ["evGW₀, by VASP on top of our DFT code's G₀W₀, on the structure that r²SCAN relaxed in our DFT code, without spin–orbit coupling or phonons. The levels in G are iterated, while the orbitals and the screening stay r²SCAN's."], "structure": {"cell": {"a": 5.121, "b": 10.196, "c": 14.788}, "sites": [["Ca", "8c", 0.1521, 0.2257, 0.1875], ["Ca", "8c", 0.241, 0.509, 0.5651], ["Si", "8c", 0.1837, 0.23, 0.4373], ["Si", "8c", 0.2272, 0.5163, 0.812], ["N", "8c", 0.0949, 0.5232, 0.2156], ["N", "8c", 0.1486, 0.7231, 0.0354], ["N", "8c", 0.1953, 0.5732, 0.4091], ["N", "8c", 0.2234, 0.1799, 0.8382]], "relaxed_in": "r²SCAN", "starting_structure": "a measured one from the Crystallography Open Database"}, "values": {"band_gap_by_evGW₀_in_eV": 5.58, "least_direct_gap_by_evGW₀_in_eV": 5.61}, "notes_on_the_results": {"notes": ["Band gap by evGW₀: 5.58 eV, indirect, from a point near k = (0.17, 0, 0) to Γ. At their nearest, the two edges' k-points lie 0.20 Å⁻¹ apart. The least direct gap is 5.61 eV, at Γ. Here k is in the reciprocal axes of the conventional cell.", "Between the two edge states r²SCAN gives a gap of 4.02 eV, one step of GW from it gives 5.35 and evGW₀ gives 5.58.", "One step keeps only the share Z of the correction, 0.79 at the top and 0.83 at the bottom, and iterating the levels restores part of the rest.", "Convergence: the first step is our DFT code's, extrapolated in its k-mesh and basis, with a remainder that is fitted to higher cutoffs in small cells. What the cycles add to it is VASP's, on 2 k-points with the screening cut off at 100 eV. The numerical error is about ±0.11 eV, its largest part from the first step's extrapolations."], "on_the_method": {"caveats": ["The numerical error is about ±0.11 eV, its largest part from the first step's extrapolations."], "uncertainty_of_the_calculation": {"band gap": "0.11 eV"}}}, "run_times": {"this_calculation": ["Our DFT code, G₀W₀@r²SCAN quasiparticle energies with their ground state, 2 runs (64 atoms, 1,945 bands, 100 eV screening cutoff): 42 s (2 k-points) and 62 s (4 k-points) on 16 vCPUs (AMD EPYC).", "Our DFT code, G₀W₀@r²SCAN quasiparticle energies with their ground state (64 atoms, 8 k-points, 1,945 bands, 100 eV screening cutoff): 2.3 min on 60 vCPUs (AMD EPYC).", "Our DFT code, G₀W₀@r²SCAN quasiparticle energies with their ground state (64 atoms, 2 k-points, 2,078 bands, 105 eV screening cutoff): 15 min on 16 vCPUs (Intel Xeon).", "Our DFT code, G₀W₀@r²SCAN quasiparticle energies with their ground state, 2 runs (64 atoms, 2 k-points): 17 min (3,908 bands, 165 eV screening cutoff) and 1.9 h (7,542 bands, 260 eV screening cutoff) on 60 vCPUs (AMD EPYC).", "Our DFT code, r²SCAN single point with band energies (64 atoms, 16 k-points, bands at 2 k-points): 23 s on 16 vCPUs (AMD EPYC)."]}}